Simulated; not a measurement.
{"formula": "Ca8PtAu2", "space_group": "C2/m", "property": "optical response and colour of a metal", "method": {"name": "r²SCAN", "program": "dft", "known_error": "In our tests on 21 metals, its reflectance near 633 nm missed the measured one by 4 percentage points in the median, but by 19 to 28 in copper, TiN and AuAl₂, and in an earlier test by 38 in VN."}, "notes": ["The spectrum is that of independent particles, without local fields or spin–orbit coupling. The free electrons' damping isn't calculated, but taken as 0.1 eV. The transitions between bands are smeared by 0.1 eV, and their lifetimes, which would smooth peaks and dips, are left out.", "A reflectance is a flat surface's at normal incidence, and the colour is that of its mirror reflection in daylight. They and ε are means over polarisations. The film is free-standing and has that mean ε, and the sunlight is AM1.5G. The sphere is far smaller than the wavelength, and a value for a range is a mean over photon energy.", "The lowest plasmon is taken as the first energy at which ε₁ rises through zero with an ε₂ under 2, or under 5 if that zero is sharp. The strongest peak of energy loss can lie far higher."], "values": {"unscreened_plasma_energy_of_free_electrons_eV": 2.47, "least_unscreened_plasma_energy_over_polarisations_eV": 2.19, "polarisation_of_plasmon_and_onset": "in the direction in which the crystal conducts best", "lowest_plasmon_eV": 3.83, "interband_onset_eV": null, "width_of_clear_window_above_plasmon_eV": 0.0, "reflectance_percent": {"450 nm": 62, "550 nm": 66, "633 nm": 67, "650 nm": 67}, "permittivity_at_633_nm": {"ε1": -8.8, "ε2": 8.9}, "interband_ε2": {"0.5 eV": 66, "0.75 eV": 41, "1 eV": 27, "1.25 eV": 19, "1.5 eV": 16, "2 eV": 8.3, "3 eV": 2.4, "5 eV": 3.4}, "plasmonic_quality_−ε1/ε2_at_633_nm": 0.99, "colour_CIELAB": {"L*": 85, "a*": 0, "b*": 3, "C*": 3}, "sunlight_absorbed_by_an_opaque_piece_percent": 34, "daylight_through_a_10_nm_film_percent": 49, "width_of_hyperbolic_range_eV": 0.0, "absorption_of_a_small_sphere_in_water_um2_per_um3": {"400 to 700 nm": 58, "700 to 1350 nm": 6.8}, "mean_interband_ε2_from_800_to_2500_nm": 31}, "structure": {"cell": {"a": 12.69, "b": 9.12, "c": 6.844, "beta": 107.89}, "sites": [["Ca", "4i", 0.1331, 0, 0.7438], ["Ca", "4i", 0.4215, 0, 0.2215], ["Ca", "8j", 0.1473, 0.2031, 0.25], ["Pt", "2a", 0, 0, 0], ["Au", "4i", 0.3206, 0, 0.5652]], "relaxed_in": "r²SCAN", "starting_structure": "a calculated one from the Alexandria database"}, "ground_state": {"method": "r²SCAN", "program": "dft", "energy_above_hull_meV_per_atom": 50, "magnetic_order": "none"}, "notes_on_the_results": {"notes": ["The free electrons' plasma energy is 2.47 eV (2.7 at 3° from a, 2.5 nearly perpendicular to the ab plane and 2.2 along b). The plasmon is given for light polarised in the direction in which the crystal conducts best. With the transitions between bands, the lowest plasmon lies at 3.83 eV, where that polarisation's ε₁ rises through zero and ε₂, with the free electrons' part, is 1.9.", "Up to 8 eV, the mean ε₂ of the transitions between bands has a local peak of 3.7 at 5.4 eV. For light polarised in the direction in which the crystal conducts best, the ε₂ of the transitions between bands is already over 1 at 0.3 eV, the lowest energy that is looked at, so no onset is given. It is over 1 at the plasmon, so no clear window, in which it would stay under 1, opens there.", "At 633 nm, depending on the polarisation, the reflectance runs from 65 to 69%, a contrast of 4 points.", "Between 0.5 and 5 eV, a small sphere of it in water absorbs with its most prominent peak at 3.00 eV, where its cross-section for each volume is 123 μm² per μm³ and ε is −3.1 + 2.0i for the polarisation that absorbs most. The sphere's plasmon needs ε₁ near −3.5 and a small ε₂.", "From 5.52 eV to 5.94 eV, ε₁ is negative for one polarisation and positive for another, and that is the widest of several such stretches. But to count as hyperbolic it has to be larger in size than ε₂ in both, and no such range is 0.05 eV wide. Within that stretch it comes nearest at 5.70 eV, where ε is −0.25 + 3.2i along b and 0.30 + 3.8i at 3° from a."]}, "run_times": {"this_property": ["r²SCAN single point with independent-particle optics (11 atoms, 175 k-points, 215 bands, k·p interpolation between the k-points): 1.7 min on 16 vCPUs (AMD EPYC)."]}}